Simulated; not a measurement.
{"formula": "Ta6PtGa", "space_group": "Pm-3", "property": "electric field gradients and quadrupole couplings", "method": {"name": "r²SCAN", "program": "dft", "known_error": "In our tests on 74 crystals, 83 quadrupole couplings of various elements lay typically 10% from the measured ones, and within 25% four times in five, though small ones can be far off."}, "notes": ["The gradients are for atoms at rest. Vzz is the tensor's principal value of largest size. A coupling is the size of eQVzz/h, for the isotope's tabulated quadrupole moment Q (Stone, IAEA, INDC(NDS)-0833, 2021).", "Spin–orbit coupling is left out, which can move the gradients at and beside Ta and Pt. In our tests it moved some heavy elements' by next to nothing, and Bi's in Bi₂Se₃ by over half."], "values": {"sites": {"Ta": {"Vzz_1e21_V_per_m2": -11.4, "asymmetry": 0.1, "Vzz_axis": "along ⟨100⟩", "isotope": "181Ta", "quadrupole_coupling_size_MHz": 872, "highest_NQR_line_MHz": 187}, "Pt": {"Vzz_1e21_V_per_m2": 0.0}, "Ga": {"Vzz_1e21_V_per_m2": 0.0}}}, "structure": {"cell": {"a": 5.163}, "sites": [["Ta", "6f", 0.2483, 0, 0.5], ["Pt", "1a", 0, 0, 0], ["Ga", "1b", 0.5, 0.5, 0.5]], "relaxed_in": "r²SCAN", "starting_structure": "a calculated one, made by putting other elements into a structure from the Materials Project or the Crystallography Open Database and relaxing it with the learned potential PET-OMat"}, "ground_state": {"method": "r²SCAN", "program": "dft", "energy_above_hull_meV_per_atom": 67, "magnetic_order": "none"}, "notes_on_the_results": {"notes": ["Among the atoms of Ta, Vzz lies along 3 different directions.", "By Löwdin's projections, Ta's d orbitals hold 4.11 electrons, and dxy + dx²−y² − (dxz + dyz)/2 − dz² is +0.16, with z along the axis of Vzz. These counts move charge from anions to cations, so they compare only between sites with like neighbours, and to about 0.03 electron. A positive imbalance makes Vzz more positive, but uneven p orbitals, which aren't counted, often outweigh it."]}, "run_times": {"this_property": ["r²SCAN single point with electric field gradients (8 atoms, 2,662 k-points): 8 s on 16 vCPUs (AMD EPYC).", "r²SCAN single point with electric field gradients (8 atoms, 1,372 k-points): 16 s on 4 vCPUs (AMD EPYC).", "r²SCAN single point (8 atoms, 686 k-points): 13 s on 4 vCPUs (AMD EPYC).", "Together these used 4.1 vCPU-minutes."]}}